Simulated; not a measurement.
{"formula": "CsLu7S11", "space_group": "Cmce", "property": "the band gap in the modified Becke–Johnson potential, a semilocal stand-in for a hybrid", "method": {"name": "the mBJ potential, starting from the crystal as relaxed in r²SCAN+rVV10", "program": "VASP 6.6.1", "run_in": "mBJ", "in_general": "Tran and Blaha's potential (2009) is made for gaps. It is self-consistent on the ground state's structure and magnetic order, without spin–orbit coupling. In our tests against measured gaps, it erred by 0.2 eV without bias for 29 common s–p semiconductors, where r²SCAN was 0.55 too low. mBJ averaged 0.7 too low for wide-gap insulators, 0.4 for empty d shells and 1.3 for copper(I). Open d shells can be far off. VASP gives the potential and its levels, and our own scripts find the band edges.", "caveats": ["The authors of mBJ fitted its two parameters to the measured band gaps of 23 solids, and this crystal may have been among them."]}, "structure": {"cell": {"a": 15.157, "b": 13.294, "c": 18.701}, "sites": [["Cs", "8f", 0, 0.0884, 0.0921], ["Lu", "8c", 0.25, 0.25, 0], ["Lu", "8d", 0.3764, 0, 0], ["Lu", "8f", 0, 0.0964, 0.6755], ["Lu", "16g", 0.127, 0.1742, 0.3269], ["Lu", "16g", 0.2434, 0.0797, 0.8409], ["S", "8e", 0.25, 0.2628, 0.25], ["S", "8f", 0, 0.0742, 0.4097], ["S", "8f", 0, 0.2377, 0.2464], ["S", "16g", 0.1263, 0.1612, 0.5824], ["S", "16g", 0.1277, 0.1727, 0.9166], ["S", "16g", 0.1294, 0.002, 0.7453], ["S", "16g", 0.2447, 0.0861, 0.4175]], "relaxed_in": "r²SCAN+rVV10", "starting_structure": "a measured one from the Crystallography Open Database"}, "values": {"band_gap_in_mBJ_in_eV": 2.8, "excess_of_the_least_direct_gap_over_the_band_gap_in_mBJ_in_eV": 0.06}, "notes_on_the_results": {"notes": ["Band gap in mBJ, by VASP, on the structure that r²SCAN+rVV10 gave: 2.80 eV, indirect, from Γ to the zone-boundary point k = (1, 0, 0). The least direct gap is 2.86 eV, at the zone-boundary point k = (1, 0, 0). Here k is in the reciprocal axes of the conventional cell.", "The potential's strength c, which follows from the cell's mean of |∇ρ|/ρ, is 1.28. Becke and Johnson's own potential has c = 1.", "Band gap in r²SCAN+rVV10 itself, by our DFT code in the ground state: 2.16 eV, indirect, from Γ to the zone-boundary point k = (1, 0, 0)."]}, "run_times": {"this_calculation": ["VASP, mBJ ground state and band-edge search (76 atoms, 8 k-points): 2.1 h on 60 vCPUs (Intel Xeon)."]}}